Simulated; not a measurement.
{"formula": "SrMg10Pd2", "space_group": "Fmmm", "property": "electric field gradients and quadrupole couplings", "method": {"name": "r²SCAN", "program": "our DFT code", "known_error": "In our tests on 74 crystals, 83 quadrupole couplings of various elements lay typically 10% from the measured ones, and within 25% four times in five, though small ones can be far off."}, "notes": ["The gradients are for atoms at rest. Vzz is the tensor's principal value of largest size. A coupling is the size of eQVzz/h, for the isotope's tabulated quadrupole moment Q (Stone, IAEA, INDC(NDS)-0833, 2021). A site's number counts its element's sites in the structure's order.", "The gradient at Pd is what is left of large parts that cancel. In our repeats of gradients over 0.3 × 10²¹ V/m² that passed our other checks, our DFT code's and VASP's sizes differed by over a quarter at 3 of 36 sites of Pd and 12 of 55 of Pt."], "caution": "Some of these results are doubtful; see the notes after them.", "values": {"sites": {"Sr": {"Vzz_1e21_V_per_m2": 1.93, "asymmetry": 0.25, "isotope": "87Sr", "quadrupole_coupling_size_MHz": 14.3, "highest_NQR_line_MHz": 2.37}, "Mg1": {"Vzz_1e21_V_per_m2": -0.35, "asymmetry": 0.81, "Vzz_axis": "towards a neighbouring Mg", "isotope": "25Mg", "quadrupole_coupling_size_MHz": 1.69, "highest_NQR_line_MHz": 0.46}, "Mg2": {"Vzz_1e21_V_per_m2": -1.24, "asymmetry": 0.87, "Vzz_axis": "at 31° to its shortest bond (to Pd)", "isotope": "25Mg", "quadrupole_coupling_size_MHz": 5.98, "highest_NQR_line_MHz": 1.61}, "Mg3": {"Vzz_1e21_V_per_m2": -0.99, "asymmetry": 0.89, "Vzz_axis": "at 33° to its shortest bond (to Pd)", "isotope": "25Mg", "quadrupole_coupling_size_MHz": 4.77, "highest_NQR_line_MHz": 1.28}, "Pd": {"Vzz_1e21_V_per_m2": -8.21, "asymmetry": 0.4, "isotope": "105Pd", "quadrupole_coupling_size_MHz": 131, "highest_NQR_line_MHz": 38.2}}}, "structure": {"cell": {"a": 5.767, "b": 13.806, "c": 14.607}, "sites": [["Sr", "4a", 0, 0, 0], ["Mg", "8e", 0.25, 0.25, 0], ["Mg", "16m", 0, 0.1048, 0.3792], ["Mg", "16m", 0, 0.1601, 0.1826], ["Pd", "8d", 0.25, 0, 0.25]], "relaxed_in": "r²SCAN", "starting_structure": "a calculated one from the Alexandria database"}, "ground_state": {"method": "r²SCAN", "program": "our DFT code", "energy_above_hull_meV_per_atom": 48, "magnetic_order": "none"}, "notes_on_the_results": {"notes": ["At Mg1, a coarser mesh of k-points changes the gradient by 15%.", "At Sr and Pd, a coarser mesh of k-points may change the gradient by up to a quarter, or by 0.04 × 10²¹ V/m² where it is small.", "Where the asymmetry is near 1, Vzz's sign and axis say little."]}, "run_times": {"this_property": ["Our DFT code, r²SCAN single point with electric field gradients, 2 runs (13 atoms): 10 s (320 k-points) and 16 s (768 k-points) on 16 vCPUs (AMD EPYC)."]}}